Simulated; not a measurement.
{"subject": "Segregation of Cl in place of Ni to the coincidence interface of NiAl(110) with two sheets of graphene", "series": ["Guests in place of Ni at the coincidence interface of NiAl(110) with two sheets of graphene, in which the guest changes", "Cl in place of Ni at the interfaces of NiAl (CsCl type), in which the other material or the faces that meet changes"], "method": "Plane-wave PAW r²SCAN+rVV10, at a cutoff of 480 eV, with no spin–orbit coupling, zero-point energy or entropy. The periodic cell has 188 sites and one guest for every 1.04 nm² of the interface, 8.6 Å from its images. Its size is fixed, and its second interface, whose atoms are held, is 13.7 Å away across the NiAl. The learned potential PET-MAD proposed forms at the interface from 59 starts. r²SCAN+rVV10 relaxed 12 of those forms, mostly the likeliest to be lowest. The perfect crystal, in a cell of 128 sites, was searched likewise. Throughout, the perfect crystal included, the guest replaces one Ni atom. It may prefer another sort of site, which isn't compared here. A guest beside a vacancy wasn't tried, and a large one may lie lower there. Nor was it tried on the sites of the C or inside that, where it may lie lower. Relaxations ran to 0.015 eV/Å, looser than the program's default, on 5 k-points with a Gaussian smearing of 0.25 eV. Each energy is a single point on 29 k-points, at a smearing of 0.15 eV, with a search for lower electronic states, extrapolated to no smearing. In those the program solves a few k-points and interpolates to the rest, which isn't its default, and the search's trials take a coarser mesh. The other cells' meshes are about as dense. The other methods are such single points on r²SCAN+rVV10's lowest structures, scaled to their own volume of NiAl: rev-vdW-DF2 (390 eV, lengths × 1.0083) and RPBE+D4 (390 eV, lengths × 0.9979). Neighbours are an element's atoms up to 1.25 times as far as its nearest. A segregation energy is a form's energy less that of the guest's lowest form in the perfect crystal, so a negative one means that the interface binds it. Whether the guest would dissolve or precipitate isn't tested.", "known_errors": "In our tests on 6 cases at interfaces, twice the area moved the lowest segregation energy by 0.04 eV on average (8% of the mean size, and at most 0.11 eV), and the change in the work of separation by 0.07 eV on average (8% of the mean size, and at most 0.18 eV). Harder searches on other potentials found a form over 0.05 eV lower, in the bulk or at the interface, in none of 20 random cases, and on the faces in 4 of 20. None of those tests had a compound wire or SiO2. ", "lab_check": "Too few measurements could be compared to pass or fail our segregation energies at interfaces. Against the only one, a loosely measured enthalpy at Al's interface with Al₂O₃, r²SCAN bound the guest too weakly, by 57% of the measured size.", "clean_interface": {"method": "r²SCAN+rVV10", "surface_cells_of_wire_and_partner": [9, 20], "angle_between_their_shortest_lattice_vectors_deg": 30.0, "wire_strain_percent": 0, "partner_principal_strains_percent": [0.8, -1.2], "wire_thickness_A": 13.7, "partner_thickness_A": 7.0, "wire_atoms_in_a_full_layer": 18, "wire_atoms_added_at_the_interface": 0, "wires_outer_layers": [{"atoms": 18, "spacing_from_the_partners_first_layer_A": 3.64}], "pairs_across_the_interface": {"Al-C": {"shortest_A": 3.58}, "Ni-C": {"shortest_A": 3.73}}, "work_of_separation_J_m2": 0.39, "work_of_parting_one_layer_within_the_wire_J_m2": 4.08, "found_by": "learned potentials' searches over translations and the number of the wire's formula units, with the lowest forms relaxed in r²SCAN+rVV10. The orientation and termination were chosen, and the interface was kept sharp."}, "in_the_perfect_crystal": [{"form": "in place of Ni", "r²SCAN+rVV10": {"site_without_the_guest": {"neighbours": "8 Al at a mean 2.47 Å and 6 Ni at a mean 2.86 Å", "Voronoi_volume_A3": 11.7}, "guest_to_neighbours_A": {"Al": [2.57, 2.57, 2.58, 2.58, 2.58, 2.58, 2.59, 2.59], "Ni": [2.96, 2.96, 2.97, 2.97, 2.97, 2.98]}, "guest_Voronoi_volume_A3": 13.2, "largest_move_of_the_host_A": 0.11, "guest_Bader_charge_e": -1.2}}], "at_the_interface": [{"form": "off its site, 0.7 Å from the plane, with one Ni site left empty 1.7 Å away", "such_places_per_nm2": 0.96, "r²SCAN+rVV10": {"site_without_the_guest": {"neighbours": "6 Al at a mean 2.45 Å and 4 Ni at a mean 2.83 Å", "Voronoi_volume_A3": 15.5}, "guest_off_that_site_A": 1.67, "guest_to_neighbours_A": {"Ni": [2.27], "Al": [2.43, 2.43], "C": [2.99, 3.01, 3.01, 3.09, 3.09, 3.15]}, "guest_Voronoi_volume_A3": 20.2, "largest_move_of_the_host_A": 0.22, "guest_Bader_charge_e": -0.87, "segregation_energy_eV": -4.32}}, {"form": "off its site, 0.7 Å from the plane, with one Ni site left empty 1.7 Å away", "such_places_per_nm2": 0.96, "r²SCAN+rVV10": {"site_without_the_guest": {"neighbours": "6 Al at a mean 2.45 Å and 4 Ni at a mean 2.83 Å", "Voronoi_volume_A3": 15.4}, "guest_off_that_site_A": 1.68, "guest_to_neighbours_A": {"Ni": [2.27], "Al": [2.43, 2.43], "C": [2.94, 2.99, 2.99, 3.13, 3.13, 3.22, 3.66]}, "guest_Voronoi_volume_A3": 20.2, "largest_move_of_the_host_A": 0.24, "guest_Bader_charge_e": -0.87, "segregation_energy_eV": -4.31}}, {"form": "off its site, 0.7 Å from the plane, with one Ni site left empty 1.6 Å away", "such_places_per_nm2": 1.92, "r²SCAN+rVV10": {"site_without_the_guest": {"neighbours": "6 Al at a mean 2.45 Å and 4 Ni at a mean 2.83 Å", "Voronoi_volume_A3": 15.5}, "guest_off_that_site_A": 1.65, "guest_to_neighbours_A": {"Ni": [2.28], "Al": [2.42, 2.44], "C": [2.91, 3.01, 3.01, 3.15, 3.2, 3.24, 3.56]}, "guest_Voronoi_volume_A3": 20.2, "largest_move_of_the_host_A": 0.23, "guest_Bader_charge_e": -0.88, "segregation_energy_eV": -4.31}}, {"form": "off its site, 0.7 Å from the plane, with one Ni site (the roomiest) left empty 1.7 Å away", "such_places_per_nm2": 1.92, "r²SCAN+rVV10": {"site_without_the_guest": {"neighbours": "6 Al at a mean 2.45 Å and 4 Ni at a mean 2.83 Å", "Voronoi_volume_A3": 15.5}, "guest_off_that_site_A": 1.67, "guest_to_neighbours_A": {"Ni": [2.27], "Al": [2.41, 2.45], "C": [2.82, 2.98, 3.03, 3.32, 3.32, 3.33, 3.47]}, "guest_Voronoi_volume_A3": 20.4, "largest_move_of_the_host_A": 0.26, "guest_Bader_charge_e": -0.87, "segregation_energy_eV": -4.3}}, {"form": "off its site, 0.7 Å from the plane, with one Ni site left empty 1.7 Å away", "such_places_per_nm2": 1.92, "r²SCAN+rVV10": {"site_without_the_guest": {"neighbours": "6 Al at a mean 2.45 Å and 4 Ni at a mean 2.83 Å", "Voronoi_volume_A3": 15.5}, "guest_off_that_site_A": 1.67, "guest_to_neighbours_A": {"Ni": [2.27], "Al": [2.42, 2.45], "C": [2.83, 2.89, 3.14, 3.28, 3.32, 3.39, 3.52]}, "guest_Voronoi_volume_A3": 20.4, "largest_move_of_the_host_A": 0.28, "guest_Bader_charge_e": -0.87, "segregation_energy_eV": -4.29}}, {"form": "off its site, 0.7 Å from the plane, with one Ni site left empty 1.6 Å away", "such_places_per_nm2": 0.96, "r²SCAN+rVV10": {"site_without_the_guest": {"neighbours": "6 Al at a mean 2.45 Å and 4 Ni at a mean 2.83 Å", "Voronoi_volume_A3": 15.5}, "guest_off_that_site_A": 1.65, "guest_to_neighbours_A": {"Ni": [2.28], "Al": [2.43, 2.43], "C": [2.8, 3.02, 3.03, 3.21, 3.47, 3.49]}, "guest_Voronoi_volume_A3": 20.4, "largest_move_of_the_host_A": 0.29, "guest_Bader_charge_e": -0.88, "segregation_energy_eV": -4.29}}], "lowest_form": {"segregation_energy_eV": {"r²SCAN+rVV10": -4.32, "rev-vdW-DF2": -3.72, "RPBE+D4": -3.83}, "agreement": "The methods agree on the sign. In r²SCAN+rVV10, rev-vdW-DF2 and RPBE+D4 the interface binds the guest. They span 0.60 eV, or 14% of the largest."}, "cohesion": {"method": "The cell is parted between its two materials by 13 Å of vacuum, with a dipole correction, and relaxed. The change in the work of separation is the guest's energy on the faces less that in its lowest form at the interface (Rice and Wang's measure), so a positive one strengthens it and a negative one embrittles it. This is ideal brittle parting, with no plasticity, and it matters only as far as the guest gathers there. r²SCAN+rVV10 relaxed 2 of the potential's forms on the faces. The two materials stay joined at the cell's second interface.", "lab_check": "This sort missed its lab check, of the sign of a guest's effect on adhesion. With the guest in the lowest form that counted on either face, r²SCAN (in some cases r²SCAN+rVV10) had the right sign in 12 of 13 cases where it lowers a measured adhesion, and in 6 of 11 where it raises one (3 of 11 before we found values on oxides' faces unsound, and stopped counting them). With the guest kept on the wire's face those were 9 of 13 and 9 of 11. Most of the measurements are loose, and a bare face can be far more reactive than a real one.", "with_the_guest_on_the_face_of_the_wire": {"form": "1.6 Å beyond the outermost plane of the face of NiAl, with one Ni site left empty 2.4 Å away", "r²SCAN+rVV10": {"site_without_the_guest": {"neighbours": "6 Al at a mean 2.45 Å and 4 Ni at a mean 2.83 Å"}, "guest_off_that_site_A": 2.4, "guest_to_neighbours_A": {"Al": [2.27], "Ni": [2.34]}, "largest_move_of_the_host_A": 0.15, "guest_Bader_charge_e": -0.78, "change_in_work_function_eV": -0.02, "segregation_energy_eV": -4.92}, "change_in_work_of_separation_eV_per_guest": {"r²SCAN+rVV10": -0.6, "rev-vdW-DF2": -0.54, "RPBE+D4": -0.55}, "at_this_coverage": {"r²SCAN+rVV10": {"J_m2": -0.09, "percent_of_the_clean_work": -23.7}}, "agreement": "The methods agree on the sign. In r²SCAN+rVV10, rev-vdW-DF2 and RPBE+D4 it lowers the work of this parting, which may not be the easiest. They span 0.06 eV, or 10% of the largest."}, "with_the_guest_on_the_face_of_the_other_material": "No form there counted, so there's no value, though that parting may be the easier one."}, "structure": {"about": "The lowest form at the interface, relaxed in r²SCAN+rVV10, in Å, from the guest outwards. The interface is normal to z.", "cell": [[8.573, 0.0, 0.0], [0.0, 12.123, 0.0], [-4.121, 0.0, 20.717]], "atoms": "Cl 0.00 0.00 0.00; Ni 1.86 0.00 -1.31; Al 0.31 2.11 -1.18; Al 0.31 -2.11 -1.18; C -1.24 0.00 2.72; C -0.52 -1.21 2.70; C -0.52 1.22 2.70; C 0.91 -1.21 2.69; C 0.91 1.22 2.69; C 1.63 0.00 2.70; Al 0.29 0.00 -3.20; Al -2.62 2.03 -1.15; Al -2.62 -2.04 -1.14; C -2.66 0.00 2.66; C -1.23 -2.42 2.62; C -1.23 2.43 2.62; C 1.63 -2.42 2.61; C 1.63 2.43 2.61; Al 3.17 2.06 -1.06; Al 3.17 -2.06 -1.06; Ni -1.12 2.04 -3.20; Ni -1.12 -2.04 -3.20; Al -2.51 0.00 -3.07; C 3.05 0.00 2.65; Ni 1.71 2.01 -3.18; Ni 1.71 -2.01 -3.18; Ni -1.16 4.01 -1.25; Ni -1.15 -4.01 -1.25; C -2.66 -2.42 2.59; C -2.66 2.43 2.59; C -3.38 -1.21 2.62; C -3.38 1.22 2.62; C -0.51 -3.63 2.55; C -0.51 3.64 2.55; Al 3.16 0.00 -3.24; C 0.91 -3.63 2.55; C 0.91 3.64 2.55; Ni 1.74 4.07 -1.25; Ni 1.74 -4.07 -1.25; Ni 4.49 0.00 -1.29; C 3.05 -2.42 2.58; C 3.05 2.43 2.58; Al 0.30 4.07 -3.18; Al 0.30 -4.07 -3.18; Ni -1.15 0.00 -5.16; Ni 1.72 0.00 -5.22; C -3.38 -3.63 2.53; C -3.38 3.64 2.53; Al 0.30 2.02 -5.21; C -1.23 -4.85 2.51; Al 0.30 -2.02 -5.21; C -1.23 4.85 2.51; C -4.80 -1.21 2.62; C -4.80 1.21 2.62; C 1.63 -4.85 2.50; C 1.63 4.85 2.50; Al -2.57 4.05 -3.18; Al -2.57 -4.05 -3.18; C 3.77 -3.63 2.53; C 3.77 3.64 2.53; Ni -4.00 4.06 -1.26; Ni -4.00 -4.07 -1.26; C 0.24 0.00 5.84; Ni 4.58 2.01 -3.21; Ni 4.58 -2.01 -3.21; C -0.48 1.21 5.85; C -0.48 -1.21 5.85; Al 3.16 4.03 -3.17; Al 3.16 -4.03 -3.17; C -2.66 -4.85 2.50; C -2.66 4.85 2.50; C 1.67 0.00 5.85; Al -2.56 2.02 -5.20; Al -2.56 -2.02 -5.20; Al 0.27 6.06 -1.06; C 3.05 -4.85 2.50; C 3.05 4.85 2.50; C -1.90 1.21 5.85; C -1.90 -1.21 5.85; C 0.24 2.42 5.85; C 0.24 -2.43 5.85; C -2.62 0.00 5.85; Al 3.15 2.02 -5.21; Al 3.15 -2.02 -5.21; C 2.38 1.21 5.84; C 2.38 -1.21 5.84; C 1.67 2.42 5.84; C 1.67 -2.43 5.84; C -0.52 -6.06 2.49; C 0.91 -6.06 2.49; Ni -1.13 4.03 -5.18; Ni -1.13 -4.04 -5.18; Al -2.56 6.06 -1.06; Ni 1.72 4.03 -5.17; Ni 1.72 -4.04 -5.17; C -2.62 2.42 5.85; C -2.62 -2.43 5.85; C -0.48 3.64 5.85; C -0.48 -3.64 5.85; Al 3.16 6.06 -1.06; Ni -1.14 6.06 -3.16; Ni 4.62 0.00 -5.17; Ni 1.74 6.06 -3.16; C -4.05 0.00 5.85; C -1.90 3.64 5.85; C -1.90 -3.64 5.85; Al 0.29 0.00 -7.20; C 2.38 3.64 5.85; C 2.38 -3.64 5.85; C -3.38 -6.06 2.49; C -4.05 2.42 5.85; C -4.05 -2.43 5.85; C 3.77 -6.06 2.49; Ni -1.14 2.02 -7.23; Ni -1.14 -2.02 -7.23; C 0.24 4.85 5.85; C 0.24 -4.85 5.85; C -4.76 1.21 5.85; C -4.76 -1.21 5.85; Al -2.56 0.00 -7.20; Ni 1.72 2.01 -7.23; Ni 1.72 -2.02 -7.23; C 1.67 4.85 5.85; C 1.67 -4.85 5.85; Al 3.16 0.00 -7.21; Al 0.30 6.06 -5.19; Ni 4.58 4.04 -5.19; Ni 4.58 -4.05 -5.19; C -2.62 4.85 5.85; C -2.62 -4.85 5.85; Ni 4.57 6.06 -3.19; Al 0.30 4.04 -7.20; Al 0.30 -4.04 -7.20; C -4.76 3.64 5.85; C -4.76 -3.64 5.85; Al -2.56 6.06 -5.19; C -0.48 6.06 5.85; Al 3.15 6.06 -5.19; C -4.05 4.85 5.85; C -4.05 -4.85 5.85; C -1.90 6.06 5.85; Al -2.56 4.04 -7.20; Al -2.56 -4.05 -7.20; C 2.38 6.06 5.85; Ni 4.59 2.02 -7.22; Ni 4.59 -2.03 -7.22; Al 3.15 4.04 -7.20; Al 3.15 -4.04 -7.20; Ni -1.13 0.00 -9.21; Ni 1.72 0.00 -9.21; Al 0.30 2.02 -9.23; Al 0.30 -2.02 -9.23; Al -0.97 0.00 9.41; Ni -1.13 6.06 -7.21; Ni 1.72 6.06 -7.22; Al 1.89 0.00 9.40; C -4.76 6.06 5.85; Ni 0.46 2.02 9.58; Ni 0.46 -2.02 9.58; Al 3.15 2.02 -9.23; Al 3.15 -2.02 -9.23; Ni -2.40 2.02 9.58; Ni -2.40 -2.02 9.58; Ni -1.13 4.04 -9.21; Ni -1.13 -4.04 -9.21; Al -3.82 0.00 9.40; Ni 1.72 4.04 -9.21; Ni 1.73 -4.04 -9.21; Al -0.97 4.04 9.40; Al -0.97 -4.04 9.40; Ni 4.59 0.00 -9.21; Al 1.89 4.04 9.40; Al 1.89 -4.04 9.40; Ni 4.58 6.06 -7.22; Al -3.82 4.04 9.40; Al -3.82 -4.04 9.40; Al 0.30 6.06 -9.23; Ni 4.58 4.04 -9.21; Ni 4.58 -4.04 -9.21; Ni -5.25 2.02 9.58; Ni -5.25 -2.02 9.58; Al 6.01 2.02 -9.23; Al 6.01 -2.02 -9.23; Ni 0.46 6.06 9.58; Al 3.15 6.06 -9.23; Ni -2.39 6.06 9.58; Ni -5.25 6.06 9.58; Al 6.01 6.06 -9.23"}, "run_times": ["r²SCAN+rVV10 stresses of the perfect crystal, for its lattice, in the DFT code (2 atoms): 11 s on 16 vCPUs (AMD EPYC).", "relaxations with the learned potential PET-MAD, which propose the guest's sites, 3 runs (128 to 188 atoms): 60 to 426 s each on 16 vCPUs (AMD EPYC).", "r²SCAN+rVV10 relaxation, 23 runs (128 to 188 atoms): 144 to 3,098 s each on 8 vCPUs (AMD EPYC, Intel Xeon).", "r²SCAN+rVV10 single point, with a search for lower electronic states, in the DFT code, 3 runs (128 to 188 atoms): 189 to 492 s each on 16 vCPUs (AMD EPYC, Intel Xeon).", "rev-vdW-DF2 stresses of the perfect crystal, for its lattice, in the DFT code (2 atoms): 11 s on 16 vCPUs (AMD EPYC).", "rev-vdW-DF2 single point, with a search for lower electronic states, in the DFT code, 2 runs (128 atoms): 86 to 89 s each on 16 vCPUs (AMD EPYC).", "RPBE+D4 stresses of the perfect crystal, for its lattice, in the DFT code (2 atoms): 8 s on 16 vCPUs (AMD EPYC).", "RPBE+D4 single point, with a search for lower electronic states, in the DFT code, 2 runs (128 atoms): 87 to 98 s each on 16 vCPUs (AMD EPYC, Intel Xeon).", "r²SCAN+rVV10 single point, with a search for lower electronic states, in the DFT code, 8 runs (188 atoms): 39 to 64 s each on one H100.", "rev-vdW-DF2 single point, with a search for lower electronic states, in the DFT code, 2 runs (188 atoms): 22 to 47 s each on one H100.", "rev-vdW-DF2 single point, with a search for lower electronic states, in the DFT code, 2 runs (188 atoms): 20 to 24 s each on one H200.", "RPBE+D4 single point, with a search for lower electronic states, in the DFT code, 2 runs (188 atoms): 22 to 25 s each on one H100.", "RPBE+D4 single point, with a search for lower electronic states, in the DFT code, 2 runs (188 atoms): 18 to 23 s each on one H200.", "r²SCAN+rVV10 single point, with a search for lower electronic states, in the DFT code (188 atoms): 57 s on one H200."]}